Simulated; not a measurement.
{"formula": "Al2MoO6", "space_group": "P4_2/mnm", "property": "point defect", "of": {"defect": "O vacancy", "site": ["O", "8j", 0.3019, 0.3019, 0.3338]}, "method": {"name": "r²SCAN supercell at one k-point, searched from several starting structures in PBEsol, corrected for its size, and set against HSE06's band edges", "program": "VASP 6.6.1, with our DFT code for the band edges and the permittivity, and pydefect 0.10.1 for the correction", "known_error": "Seven anion vacancies' levels were 0.6 eV from measured ones on average; formation energies were 0.5 eV off for Schottky and Frenkel pairs, nearly all in halides, and a like calculation of neutral oxygen vacancies was 0.8 eV off."}, "notes": ["The remaining notes are on the crystal's structure and ground state.", "The gap in r²SCAN is typically 20 to 30% too narrow, by our tests."], "caution": "Some of these results are doubtful; see the notes after them.", "structure": {"cell": {"a": 4.487, "c": 8.572}, "sites": [["Al", "4e", 0, 0, 0.336], ["Mo", "2a", 0, 0, 0], ["O", "4f", 0.305, 0.305, 0], ["O", "8j", 0.3019, 0.3019, 0.3338]], "relaxed_in": "r²SCAN", "starting_structure": "a calculated one from the Alexandria database"}, "values": {"host_band_gap_eV": 2.21, "stable_charges": [2, 1, 0], "further_charges_may_be_stable": true, "transition_levels": [{"charges": "+2/+1", "above_valence_band_eV": 1.77, "below_conduction_band_eV": 0.44, "kind": "electron localised at the defect"}, {"charges": "+1/0", "above_valence_band_eV": null, "below_conduction_band_eV": null}], "formation_energy_with_fermi_level_at_valence_band_top_eV": {"+2": -2.55, "+1": -0.78, "0": null}, "formation_energy_with_fermi_level_in_mid_gap_eV": -0.34, "growth_for_these_energies": {"favours_the_defect": "most", "chemical_potentials_from_elements_at_0_K_eV": {"O": -2.06}, "in_equilibrium_with": ["the phases into which the crystal would decompose, in its place", "solid Al₂O₃ from the Materials Project", "solid Al₂Mo₃O₁₂ from the Materials Project", "solid Mo₄O₁₁ from OQMD"]}, "opposite_growth": {"chemical_potentials_from_elements_at_0_K_eV": {"O": -1.1}, "in_equilibrium_with": ["the phases into which the crystal would decompose, in its place", "O₂ gas at 1000 K and 1 bar"], "adds_to_formation_energy_eV": 0.96}, "unpaired_electrons": {"+2": 0, "+1": 1}, "capture_of_a_carrier": {"charge_before": 1, "captures": "hole", "zero_phonon_line_eV": 1.77, "relaxation_energy_eV": 1.05, "mean_phonon_energy_meV": 69, "huang_rhys_factor": 15.1, "classical_barrier_to_nonradiative_capture_eV": 0.12, "emission_peak_if_radiative_eV": 0.72, "emission_width_at_300_K_eV": 0.68}}, "ground_state": {"method": "r²SCAN", "program": "our DFT code", "energy_above_hull_meV_per_atom": 60, "magnetic_order": "none"}, "notes_on_the_results": {"notes": ["Charges from +2 to 0 were calculated, in a supercell of 90 atoms whose images lie 9.7 Å apart. There, at one mean-value k-point, away from Γ, VASP relaxed six defect structures with PBEsol, and then, with r²SCAN, the best at each charge that the defect held. A relaxation stops, often at its first step in the second functional, once it is predicted to gain under 4 meV more in the first or 8 meV in the second, and that gain is counted. One that runs out of steps may have up to 50 meV left. The size correction (after Kumagai and Oba) uses a static permittivity of 25. Of two sites it is on the one that is lowest at a charge of +2, by 0.11 eV in PBEsol. Its other charges were started only there, and on another site its levels may differ.", "Aligned by the mean electrostatic potential, HSE06's valence-band top lies 0.77 eV below r²SCAN's, and its conduction-band bottom 0.22 eV above r²SCAN's, whose gap is 1.22 eV with the supercell's settings. Unless it is said below, a deep level stays put while those edges move, so its depth changes by that edge's shift.", "At the level (+2/+1) the electron is localised on a single Mo (one with 5 O neighbours). Its energy is taken from the orbital that it fills, in the distorted cell with that orbital empty, since r²SCAN would spread it out, and moves with the conduction-band bottom from r²SCAN to HSE06. The level (+1/0) isn't given: a further electron may well be held like the one before it, but this method can't show how deeply. It isn't known whether the defect can turn negative.", "At a charge of +2, its nearest Mo (at first 1.90 Å away) moves about 0.35 Å outwards, and its 2 nearest Al (at first 1.92 Å away) move about 0.25 Å outwards. At a charge of +1 the defect has the localised electron. 73% of its orbital is on one Mo. The Mo's 5 bonds to O, of 1.76 to 1.91 Å, change by between −0.01 and +0.13 Å.", "These energies put the crystal 60 meV per atom above its competing phases of other formulas, so it is taken as level with them, which narrows the chemical potentials' range or fixes them.", "At a charge of +1 the defect can capture a hole from the valence-band top, which frees 1.77 eV. The atoms then move, by 2.2 amu^½ Å in mass-weighted distance, and give 1.05 eV to phonons, so the emission peaks at 0.72 eV. Of that relaxation, 0.29 eV is the correction for the cell's size, mostly for the ions' polarisation beyond it. The motion and its forces are only those within the cell. By the forces that set off that motion, the phonons' mean energy is 69 meV, and so the Huang–Rhys factor is 15. That makes the band 0.64 eV wide at half its height in the cold, and 0.68 eV at 300 K. The two states' parabolas cross 0.12 eV up, which is the classical barrier to capture without light. Any error in HSE06's gap passes into these energies. Stiff modes rule the phonons' mean energy, so the Huang–Rhys factor is a lower bound. The hole is taken from its band's edge, though by this method it first traps itself in this crystal, by 0.21 eV, which would lower the zero-phonon line by as much. In our tests in GaN, this method's emission peaks were 0.15 to 0.9 eV too low.", "By this method an electron also traps itself in the perfect crystal, by 0.27 eV, so no more than the rest of its depth binds it to the defect.", "These numbers aren't settled, and are only for information. With the Fermi level at the valence-band top, the formation energy came out at 1.41 eV or less at a charge of 0. A bound isn't a run's energy, but that of the next charge with a weakly bound carrier added.", "O₂ is taken as no richer than at 1000 K and 1 bar, and all else is at 0 K. With the Fermi level less than 1.27 eV above the valence-band top its energy is below zero, so it would form until it had pushed the Fermi level back. No growth is in equilibrium with so unstable a crystal. Its own atoms' chemical potentials are on average 0.06 eV higher than those that are used, and one element's may be many times that, which would shift the formation energies, but not the levels."]}, "run_times": {"this_property": ["Our DFT code, r²SCAN single point (18 atoms, 75 k-points): 9 s on 4 vCPUs (AMD EPYC).", "Our DFT code, HSE06 single point (18 atoms, 108 k-points): 31 s on 16 vCPUs (AMD EPYC).", "Our DFT code, r²SCAN single point with band energies (18 atoms, 128 k-points, bands at 4 k-points): 13 s on 4 vCPUs (Intel Xeon Platinum 8375C).", "Our DFT code, r²SCAN DFPT Γ-point phonons, permittivity and Born charges with their ground state (18 atoms, 128 k-points, further k-points of its own for the field's response): 5 s on one H100 GPU.", "pydefect, finite-size charge corrections, 8 runs: 2 to 6 s each on 4 vCPUs (AMD EPYC), summing to 21 s.", "Its runs, timed or not, include those on the perfect crystal, and any on an element, but not those behind its hull of competing phases."]}}